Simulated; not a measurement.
{"subject": "Diffusion of one Ir adatom at an A step (with a square microfacet) of Hf(0001)", "series": ["Adatoms at an A step (with a square microfacet) of Hf(0001), in which the adatom changes", "Ir adatoms at an A step (with a square microfacet) of metals' close-packed faces, in which the substrate's metal changes"], "substrate": "The cell has Hf₁₀₈ and one adatom, in 9.48 × 22.45 Å at 90°, and is 25.9 Å high. It was cut from the hcp crystal (a = 3.160 Å in PBEsol, and r²SCAN+rVV10's c/a of 1.577), with close-packed rows along x, and its lowest 54 atoms are held. The slab is the vicinal (1 0 -1 8) face, whose straight steps have no kinks and lie only four or five rows apart. The clean slab was relaxed in each semilocal method, also from one random shake, which found nothing lower by over 0.02 eV. No other reconstruction was tried, whatever the real face does.", "method": {"PBEsol": "Plane-wave PAW in the DFT code, with a cutoff of 420 eV (the middle of a smooth one), 4 × 2 k-points shifted off Γ, Gaussian smearing of 0.15 eV extrapolated to zero, and a dipole correction. Sites and saddles were run without spin, unless a test of each found a lower magnetic state. Each site and saddle is converged to 0.03 eV/Å on DFT's own forces, and each saddle's DFT curvature along its path is negative or nearly zero, unless a doubt says otherwise. Forces had an SCF tolerance of 1e-6 eV an atom, which is looser than the default. Each energy had the default, and the program's search for lower electronic states. In a magnetic slab that search keeps the order of the slab's moments.", "r²SCAN+rVV10": "Converged in the same way at its own lattice constant (+0.8%), with a cutoff of 570 eV. Its points began at PBEsol's, and it had no search of its own for other sites or paths.", "RPBE": "Converged in the same way at its own lattice constant (+2.3%), with a cutoff of 420 eV. PBEsol's points didn't give its barriers, so it had a search of its own, from those paths.", "search": "The learned potential PET-MAD-S v1.6.0 and then PET-OMAD-S v1.0.0, corrected to this case's 36 PBEsol points, proposed the structures. From 21 unlike places it found 5 sites and traced 4 paths between sites, and 1 exchange with one surface atom, of which DFT followed the lowest if it came within about 0.6 eV of the hops. Every energy here is DFT's, but which sites a saddle joins, and the stability of each point in other directions, rest on that corrected potential.", "left_out": "The energies have no zero-point or thermal part, and no spin–orbit coupling. The cell is neutral, and the surface has no defects but those named."}, "known_errors": ["Against 5 measured barriers along steps, r²SCAN+rVV10's median error is 35% (0.27 eV), and against 10 measured Ehrlich–Schwoebel barriers it is 0.15 eV (120% of their mean size), with 0.68 eV the worst. PBEsol's are 39% and 136%, and RPBE's 30% and 98%. Always guessing the median measured value would err by 18% and 0.05 eV (44%), so both miss our marks. It was noticed afterwards that one measured descent probably counts from a trap at the step's brink. Counted so, r²SCAN+rVV10's median error falls to 0.10 eV (85%), which still misses. Real steps have kinks, at which descent can be easier. On flat faces, mostly of metals, r²SCAN+rVV10's barriers have a median error of 26% against 87 measurements, which misses our mark of 20%.", "Against 26 measured adsorption energies of metal atoms, nearly all on metals, r²SCAN+rVV10's median error is 26% (0.53 eV; always guessing the measured median gives 15%), and it binds too strongly in 21. That misses our mark of 10%.", "A harder search from other starts, begun on another potential, was made for 7 random cases of this sort (1 slower one had not ended, and may do worse). It changed none of 27 barriers by over 0.03 eV, and 1 more had a value in only one of the searches. Rearranged structures are only met by chance, and it met one over 0.1 eV below the usual search's lowest in none of those cases.", "In 4 random cases at steps, one more layer with a finer k-mesh and more vacuum changed barriers by a mean of 0.02 eV (4% of their mean size) and at most 0.05 eV, and adsorption energies by a mean of 0.01 eV (1% or less of their mean size) and at most 0.01 eV. It changed one case's Ehrlich–Schwoebel barriers by more, from +0.09 to -0.06 eV by a hop, and from -0.07 to -0.16 by exchange. Wider terraces weren't tried. "], "meanings": "An adsorption energy is from the clean slab and the free atom, and is negative where the atom binds. The terrace's hop runs along the step, between the first and second rows behind the edge's own. A barrier for descending counts from the lowest site at the brink, or from the terrace's if the brink has none. An Ehrlich–Schwoebel barrier is the descent's saddle less that of the terrace's hop. In an exchange the adatom takes the place of an atom of the edge, and pushes it out to the step's foot. Exchange on the terrace and along the foot isn't covered, though on some (100) faces it is the terrace's easier move.", "doubts": ["Some of these results are doubtful; see the notes after them."], "energies_eV": {"barrier for hopping on the terrace": {"PBEsol": 0.48, "r²SCAN+rVV10": 0.394, "RPBE": 0.427}, "barrier for hopping along the step's foot": {"PBEsol": 0.819, "r²SCAN+rVV10": 0.942, "RPBE": 0.832}, "barrier for descending by exchange": {"PBEsol": 0.569, "r²SCAN+rVV10": 0.677, "RPBE": 0.795}, "Ehrlich–Schwoebel barrier, by exchange": {"r²SCAN+rVV10": 0.138, "RPBE": 0.345}, "energy at the step's foot, from the terrace": {"PBEsol": -0.858, "r²SCAN+rVV10": -1.016, "RPBE": -0.644}, "adsorption energy at the step's foot": {"PBEsol": -10.009, "r²SCAN+rVV10": -9.452, "RPBE": -8.437}}, "agreement_between_methods": ["The barrier for hopping along the step's foot spans 0.123 eV among these 3 methods, or 14% of their mean size.", "The adsorption energy at the step's foot spans 1.572 eV among these 3 methods, or 17% of their mean size.", "Of descent by a hop and descent by exchange, descent by exchange is lower in PBEsol, r²SCAN+rVV10 and RPBE.", "They agree on the sign of each energy that more than one of them gives."], "rates_per_second": {"about": "At 25, 100, 250 and 400 °C, for crossing one copy of that saddle from the site that its barrier counts from, by transition-state theory with no tunnelling or recrossing. Every method takes PBEsol's prefactors, which treat the adatom alone, on a held slab, as a quantum harmonic oscillator. The prefactors haven't been checked against measurements, and an error of 0.1 eV in a barrier changes a rate 49-fold at 25 °C and 5.6-fold at 400 °C.", "hopping on the terrace": {"prefactor": "2.8e12, 2.8e12, 2.8e12, 2.8e12 (from vibrations of 2.6, 2.7 and 4.9 THz at the site, and 2.7 and 4.6 THz across the saddle)", "PBEsol": "2.2e4, 9.2e5, 6.6e7, 7.1e8", "r²SCAN+rVV10": "6.2e5, 1.3e7, 4.5e8, 3.1e9", "RPBE": "1.7e5, 4.8e6, 2.2e8, 1.8e9", "fastest_over_slowest": "28, 15, 6.7, 4.4"}, "hopping along the step's foot": {"prefactor": "2.6e12, 2.6e12, 2.6e12, 2.6e12 (from vibrations of 2.9, 3.3 and 3.7 THz at the site, and 3.0 and 4.5 THz across the saddle)", "PBEsol": "3.8e-2, 2.3e1, 3.4e4, 1.9e6", "r²SCAN+rVV10": "3.2e-4, 5.0e-1, 2.2e3, 2.3e5", "RPBE": "2.3e-2, 1.5e1, 2.5e4, 1.6e6", "fastest_over_slowest": "1.2e2, 46, 15, 8.3"}, "descending by a hop": {"prefactor": "2.8e12, 2.8e12, 2.8e12, 2.8e12 (assumed to be that for hopping on the terrace, so these rates may be tenfold off or more)", "PBEsol": "6.7e-3, 5.8e0, 1.3e4, 9.3e5", "r²SCAN+rVV10": "2.5e-2, 1.7e1, 2.8e4, 1.7e6", "RPBE": "5.3e-3, 4.8e0, 1.1e4, 8.4e5", "fastest_over_slowest": "4.7, 3.5, 2.4, 2"}, "descending by exchange": {"prefactor": "2.8e12, 2.8e12, 2.8e12, 2.8e12 (assumed to be that for hopping on the terrace, so these rates may be tenfold off or more)", "PBEsol": "6.8e2, 5.8e4, 9.2e6, 1.5e8", "r²SCAN+rVV10": "1.0e1, 2.0e3, 8.4e5, 2.4e7", "RPBE": "1.0e-1, 5.1e1, 6.1e4, 3.1e6", "fastest_over_slowest": "6.6e3, 1.1e3, 1.5e2, 49"}}, "sites_and_saddles_in_PBEsol": {"terrace site": {"nearest_neighbours_A": "2 Hf at 2.50, 1 Hf at 2.52", "distance_beyond_the_edge's_row_A": -4.45, "height_over_the_edge's_row_A": 1.84, "most_displaced_atom_of_the_slab": "Hf, by 0.09 Å", "adatom's_Hirshfeld_moment_muB": 0.0, "change_in_the_work_function_eV": 0.0, "atoms_around_the_adatom_A": "Ir 0.00 0.00 0.00; Hf 1.57 -0.49 -1.88; Hf -1.58 -0.49 -1.88; Hf 0.00 2.18 -1.27; Hf 0.00 -3.16 -2.42; Hf 3.15 2.25 -1.30; Hf -3.15 2.25 -1.30"}, "saddle on the terrace": {"energy_over_the_terrace_site_eV": 0.48, "nearest_neighbours_A": "1 Hf at 2.47, 2 Hf at 2.55", "distance_beyond_the_edge's_row_A": -3.65, "height_over_the_edge's_row_A": 1.82, "most_displaced_atom_of_the_slab": "Hf, by 0.10 Å", "adatom's_Hirshfeld_moment_muB": 0.0, "change_in_the_work_function_eV": 0.01, "adatom's_rough_share_of_the_motion_along_the_path": 0.61, "atoms_around_the_adatom_A": "Ir 0.00 0.00 0.00; Hf 0.00 -1.28 -2.11; Hf -1.55 1.47 -1.39; Hf 1.56 1.47 -1.39; Hf -3.19 -1.30 -2.02; Hf 3.19 -1.30 -2.02; Hf 0.00 4.05 -0.95; Hf 0.00 1.07 -4.06"}, "site at the brink": {"energy_over_the_terrace_site_eV": -0.007, "nearest_neighbours_A": "1 Hf at 2.45, 2 Hf at 2.52", "distance_beyond_the_edge's_row_A": -1.53, "height_over_the_edge's_row_A": 1.77, "most_displaced_atom_of_the_slab": "Hf, by 0.17 Å", "adatom's_Hirshfeld_moment_muB": 0.0, "change_in_the_work_function_eV": 0.05, "atoms_around_the_adatom_A": "Ir 0.00 0.00 0.00; Hf 0.00 2.05 -1.35; Hf 1.56 -0.63 -1.88; Hf -1.56 -0.63 -1.88; Hf 3.17 1.87 -1.34; Hf -3.17 1.87 -1.34; Hf 0.00 -3.36 -2.47"}, "saddle of the descent by a hop": {"energy_over_the_terrace_site_eV": 0.858, "nearest_neighbours_A": "1 Hf at 2.45, 1 Hf at 2.46, 1 Hf at 2.58, 1 Hf at 2.62, 1 Hf at 2.71", "distance_beyond_the_edge's_row_A": 0.83, "height_over_the_edge's_row_A": -0.6, "most_displaced_atom_of_the_slab": "Hf, by 1.12 Å, with its neighbours 1 Ir at 2.45, 1 Hf at 2.66, 1 Hf at 3.08 Å", "adatom's_Hirshfeld_moment_muB": 0.0, "change_in_the_work_function_eV": -0.04, "adatom's_rough_share_of_the_motion_along_the_path": 0.1, "atoms_around_the_adatom_A": "Ir 0.00 0.00 0.00; Hf -2.22 -0.41 0.95; Hf 2.09 -1.00 0.84; Hf 0.21 -1.15 -2.30; Hf -1.43 1.59 -1.52; Hf 1.81 1.49 -1.36; Hf 0.05 -3.07 -0.15; Hf -2.84 -1.18 -1.97; Hf 3.25 -1.21 -2.07"}, "saddle of the descent by exchange": {"energy_over_the_terrace_site_eV": 0.562, "nearest_neighbours_A": "1 Hf at 2.50, 1 Hf at 2.52, 1 Hf at 2.59, 1 Hf at 2.70, 1 Hf at 2.99", "distance_beyond_the_edge's_row_A": -0.77, "height_over_the_edge's_row_A": 0.96, "most_displaced_atom_of_the_slab": "Hf, by 1.19 Å, with its neighbours 1 Ir at 2.52, 1 Hf at 2.75, 1 Hf at 2.92, 1 Hf at 3.02, 1 Hf at 3.15 Å", "adatom's_Hirshfeld_moment_muB": 0.0, "change_in_the_work_function_eV": 0.07, "adatom's_rough_share_of_the_motion_along_the_path": 0.55, "atoms_around_the_adatom_A": "Ir 0.00 0.00 0.00; Hf 0.98 -1.93 -1.25; Hf -1.36 2.00 -0.71; Hf 2.36 0.92 -0.53; Hf -2.07 -1.21 -1.23; Hf 0.53 0.68 -2.86"}, "site at the step's foot": {"energy_over_the_terrace_site_eV": -0.858, "nearest_neighbours_A": "2 Hf at 2.55, 2 Hf at 2.62", "distance_beyond_the_edge's_row_A": 2.09, "height_over_the_edge's_row_A": -0.45, "most_displaced_atom_of_the_slab": "Hf, by 0.12 Å", "adatom's_Hirshfeld_moment_muB": 0.0, "change_in_the_work_function_eV": 0.08, "atoms_around_the_adatom_A": "Ir 0.00 0.00 0.00; Hf 1.63 0.32 -1.94; Hf -1.63 0.32 -1.94; Hf 1.60 -2.08 0.05; Hf -1.60 -2.08 0.05; Hf 0.00 2.88 -1.23; Hf 0.00 -2.32 -2.42"}, "saddle along the step's foot": {"energy_over_the_terrace_site_eV": -0.039, "nearest_neighbours_A": "1 Hf at 2.43, 1 Hf at 2.55, 1 Hf at 2.87, 1 Hf at 2.92", "distance_beyond_the_edge's_row_A": 3.19, "height_over_the_edge's_row_A": -0.7, "most_displaced_atom_of_the_slab": "Hf, by 0.40 Å", "adatom's_Hirshfeld_moment_muB": 0.0, "change_in_the_work_function_eV": 0.04, "adatom's_rough_share_of_the_motion_along_the_path": 0.71, "atoms_around_the_adatom_A": "Ir 0.00 0.00 0.00; Hf -0.60 -0.84 -2.20; Hf 1.12 1.89 -1.30; Hf -1.98 1.72 -1.16; Hf -0.45 -2.88 -0.09; Hf 2.40 -0.84 -1.65"}}, "clean_surface": {"work_function_eV": {"PBEsol": 4.02, "r²SCAN+rVV10": 4.0, "RPBE": 3.8}, "largest_Hirshfeld_moment_of_an_atom_muB": {"PBEsol": 0.0, "r²SCAN+rVV10": 0.83, "RPBE": 0.3}}, "free_atom": {"moment_muB": {"PBEsol": 3.0, "r²SCAN+rVV10": 3.0, "RPBE": 3.0}}, "notes_on_the_results": {"doubts": ["For the site at the brink and clean slab, the program warned in r²SCAN+rVV10 that a lower magnetic order may exist.", "For the site at the step's foot, the program warned in RPBE that it couldn't confirm the electronic state as the lowest.", "The clean slab is magnetic in r²SCAN+rVV10 (up to 0.83 μB on an atom) and RPBE (up to 0.30 μB on an atom), but not in PBEsol. That magnetism may be an error of the functional, which its values then carry."]}, "run_times": ["r²SCAN+rVV10 relaxation of a bulk metal in the DFT code (2 atoms): 16 s on 8 vCPUs (AMD EPYC).", "r²SCAN+rVV10 relaxation of a clean slab (108 atoms): 585 s on one H100.", "PBEsol relaxation of a bulk metal in the DFT code (2 atoms): 10 s on 8 vCPUs (AMD EPYC).", "PBEsol relaxation of a clean slab, 2 runs (108 atoms): 28 to 57 s each on one H100.", "search for sites and paths on the learned potential PET-MAD-S v1.6.0 (109 atoms): 666 s on 8 vCPUs (AMD EPYC).", "PBEsol single points that steer the search in the DFT code, 7 runs (109 atoms): 21 to 44 s each on one H100.", "search for sites and paths on the learned potential PET-OMAD-S v1.0.0, corrected to the DFT points so far, 7 runs (109 atoms): 166 to 590 s each on 8 vCPUs (AMD EPYC, Intel Xeon).", "PBEsol points that settle a minimum, and its search for lower states, in the DFT code, 3 runs (109 atoms): 68 to 85 s each on one H100.", "PBEsol points that settle a saddle, and its search for lower states, in the DFT code, 4 runs (109 atoms): 82 to 95 s each on one H100.", "PBEsol single point of a clean slab, with the search for lower states, in the DFT code (108 atoms): 55 s on one H100.", "PBEsol states of a free atom in the DFT code (1 atoms): 30 s on 8 vCPUs (AMD EPYC).", "PBEsol single points for the adatom's vibrations in the DFT code, 4 runs (109 atoms): 45 to 53 s each on one H100.", "r²SCAN+rVV10 single point of a clean slab, with the search for lower states, in the DFT code (108 atoms): 171 s on one H100.", "r²SCAN+rVV10 states of a free atom in the DFT code (1 atoms): 242 s on 8 vCPUs (AMD EPYC).", "r²SCAN+rVV10 points that settle a minimum, and its search for lower states, in the DFT code, 3 runs (109 atoms): 263 to 286 s each on one H100.", "r²SCAN+rVV10 points that settle a saddle, and its search for lower states, in the DFT code, 4 runs (109 atoms): 285 to 375 s each on one H100.", "RPBE relaxation of a bulk metal in the DFT code (2 atoms): 22 s on 8 vCPUs (AMD EPYC).", "RPBE relaxation of a clean slab, 2 runs (108 atoms): 113 to 248 s each on one H100.", "RPBE single point of a clean slab, with the search for lower states, in the DFT code (108 atoms): 318 s on one H100.", "RPBE states of a free atom in the DFT code (1 atoms): 49 s on 8 vCPUs (AMD EPYC).", "RPBE points that settle a minimum, and its search for lower states, in the DFT code, 4 runs (109 atoms): 208 to 405 s each on one H100.", "RPBE points that settle a saddle, and its search for lower states, in the DFT code, 5 runs (109 atoms): 181 to 488 s each on one H100.", "RPBE single points that steer the search in the DFT code, 3 runs (109 atoms): 132 to 336 s each on one H100."]}